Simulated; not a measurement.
{"formula": "Ta2V3Si", "space_group": "P6_3/mmc", "property": "electric field gradients and quadrupole couplings", "method": {"name": "r²SCAN", "program": "dft", "known_error": "In our tests on 74 crystals, 83 quadrupole couplings of various elements lay typically 10% from the measured ones, and within 25% four times in five, though small ones can be far off."}, "notes": ["The gradients are for atoms at rest. Vzz is the tensor's principal value of largest size. A coupling is the size of eQVzz/h, for the isotope's tabulated quadrupole moment Q (Stone, IAEA, INDC(NDS)-0833, 2021).", "Spin–orbit coupling is left out, which can move the gradients at and beside Ta. In our tests it moved some heavy elements' by next to nothing, and Bi's in Bi₂Se₃ by over half."], "caution": "Some of these results are doubtful; see the notes after them.", "structure": {"cell": {"a": 4.915, "c": 8.349}, "sites": [["Ta", "4f", "1/3", "2/3", 0.0616], ["V", "6h", 0.8292, 0.6584, 0.25], ["Si", "2a", 0, 0, 0]], "relaxed_in": "r²SCAN", "starting_structure": "a calculated one from the Materials Project"}, "values": {"sites": {"Ta": {"Vzz_1e21_V_per_m2": -9.46, "asymmetry": 0.0, "isotope": "181Ta", "quadrupole_coupling_size_MHz": 725, "highest_NQR_line_MHz": 155}, "V": {"Vzz_1e21_V_per_m2": 1.04, "asymmetry": 0.95, "Vzz_axis": "along c", "isotope": "51V", "quadrupole_coupling_size_MHz": 1.31, "highest_NQR_line_MHz": 0.254}, "Si": {"Vzz_1e21_V_per_m2": -3.21, "asymmetry": 0.0}}}, "ground_state": {"method": "r²SCAN", "program": "dft", "energy_above_hull_meV_per_atom": 36, "magnetic_order": "none"}, "notes_on_the_results": {"notes": ["By Löwdin's projections, V's d orbitals hold 4.06 electrons, and dxy + dx²−y² − (dxz + dyz)/2 − dz² is +0.24, with z along the axis of Vzz. These counts move charge from anions to cations, so they compare only between sites with like neighbours, and to about 0.03 electron. A positive imbalance makes Vzz more positive, but uneven p orbitals, which aren't counted, often outweigh it.", "At Ta and Si, a coarser mesh of k-points may change the gradient by up to a quarter, or by 0.04 × 10²¹ V/m² where it is small.", "Where the asymmetry is near 1, Vzz's sign and axis say little."]}, "run_times": {"this_property": ["r²SCAN single point with electric field gradients (12 atoms, 1,352 k-points): 10 s on 16 vCPUs (Intel Xeon).", "r²SCAN single point with electric field gradients (12 atoms, 600 k-points): 10 s on 4 vCPUs (AMD EPYC).", "r²SCAN single point (12 atoms, 600 k-points): 16 s on 4 vCPUs (AMD EPYC).", "Together these used 4.4 vCPU-minutes."]}}